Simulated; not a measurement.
{"formula": "NbRhPt4", "space_group": "Cmmm", "property": "magnetic moments under pressure", "method": {"name": "r²SCAN, from cells of slightly less and more volume with the shape and atoms relaxed, at 0 K", "program": "dft", "known_error": "In our tests of r²SCAN on three strongly magnetic metals, the net moment's fall with pressure was within 12% of the measured one in two of them, but three times too small in YFe₂, and in 29 crystals whose d ln m/d ln V was 1 or more, another meta-GGA found no magnetic order in half, and typically differed by a factor of two in the rest."}, "notes": ["The values leave out spin–orbit coupling."], "caution": "The crystal's structure or ground state is in some doubt; see the notes after the results.", "values": {"log_moment_slope_with_log_volume": 10.1, "hydrostatic_bulk_modulus_GPa": 261}, "structure": {"cell": {"a": 3.908, "b": 11.898, "c": 3.942}, "sites": [["Nb", "2a", 0, 0, 0], ["Rh", "2c", 0.5, 0, 0.5], ["Pt", "4i", 0, 0.3416, 0], ["Pt", "4j", 0, 0.1638, 0.5]], "relaxed_in": "r²SCAN", "starting_structure": "a guess, made by putting other elements into another crystal's structure, and relaxing or resizing it with learned potentials"}, "ground_state": {"method": "r²SCAN", "program": "dft", "energy_above_hull_meV_per_atom": 0, "magnetic_order": "ferromagnetic", "kind_of_order_is_decided_in_this_method": false}, "notes_on_the_results": {"notes": ["With 2% less and more volume (steps of 0.02 in ln V), and the shape and atoms relaxed, in the same magnetic order, the pressure changes by +5.51 and −4.94 GPa, which is a bulk modulus of 261 GPa. Each 1% of volume changes a by 0.34%, b by 0.31% and c by 0.35%.", "The integral of the spin density's size, which is 0.09 μB per atom, changes by −22.35% when squeezed and by +17.89% when stretched, so d ln m/d ln V is 10.06. The net moment changes by −0.094 and +0.073 μB per formula unit.", "The remaining notes are on the crystal's structure and ground state.", "The magnetic order is undecided, since the lowest states are too close to rank with confidence. DFT often gives a metal weak moments that the real one lacks, so this one's may not be real.", "The moments vanish in a run with spin–orbit coupling, so the magnetic order that is given may exist only without it."]}, "run_times": {"this_property": ["r²SCAN relaxation in a fixed cell, 6 runs (6 atoms, 972 k-points, spin-polarised): from 15 s (1 step) to 27 s (3 steps) on 16 vCPUs, summing to 2.1 min."]}}